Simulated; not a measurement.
{"formula": "SbO(PO4)", "space_group": "P2_12_12_1", "property": "elastic stiffness", "method": {"name": "r²SCAN, from the stresses under strains of about 1% with the atoms relaxed, at 0 K", "program": "dft", "known_error": "In our tests of r²SCAN on semiconductors and insulators without moments, the bulk modulus was typically 6% from the measured one (167 crystals), and the shear modulus 4%, mostly too high (57)."}, "notes": ["The constants are the independent ones, in Voigt's notation, with x along a and y in the plane of a and b.", "The first three moduli are a polycrystal's, as Hill's means of Reuss's and Voigt's bounds, and they give the sound speeds and the Debye temperature. The hydrostatic bulk modulus is a single crystal's, in the limit of zero pressure. The minimum conductivity is Cahill's estimate of what vibrations alone would carry in the same solid fully disordered, at high temperature, and isn't the crystal's.", "An elastically stable crystal can still have unstable vibrations.", "The values leave out spin–orbit coupling.", "The remaining notes are on the crystal's structure and ground state.", "The gap in r²SCAN is typically 20 to 30% too narrow, by our tests."], "caution": "The crystal's structure or ground state is in some doubt; see the notes after the results.", "values": {"bulk_modulus_GPa": 81.2, "shear_modulus_GPa": 59.5, "young_modulus_GPa": 144, "poisson_ratio": 0.21, "elastically_stable": true, "elastic_constants_GPa": {"C11": 193, "C12": 38.2, "C13": 65.0, "C22": 90.6, "C23": 69.5, "C33": 145, "C44": 77.7, "C55": 88.5, "C66": 88.6}, "density_g_per_cm3": 4.15, "hydrostatic_bulk_modulus_GPa": 76.4, "bulk_modulus_bounds_GPa": [76.4, 86.0], "shear_modulus_bounds_GPa": [51.1, 68.0], "universal_anisotropy_index": 1.8, "bulk_over_shear_modulus": 1.36, "young_moduli_along_x_y_z_GPa": [163, 56.9, 84.0], "linear_compressibilities_along_x_y_z_per_TPa": [2.98, 8.72, 1.39], "longitudinal_sound_speed_km_per_s": 6.22, "transverse_sound_speed_km_per_s": 3.79, "mean_sound_speed_km_per_s": 4.18, "debye_temperature_K": 526, "minimum_lattice_thermal_conductivity_W_per_m_K": 1.4}, "structure": {"cell": {"a": 4.829, "b": 8.578, "c": 8.983}, "sites": [["Sb", "4a", 0.1195, 0.1479, 0.3976], ["P", "4a", 0.1084, 0.5337, 0.7854], ["O", "4a", 0.0511, 0.5044, 0.9523], ["O", "4a", 0.0837, 0.8261, 0.0368], ["O", "4a", 0.1607, 0.0201, 0.806], ["O", "4a", 0.1791, 0.5914, 0.2428], ["O", "4a", 0.2114, 0.7005, 0.7527]], "relaxed_in": "r²SCAN", "starting_structure": "a guess, made by putting other elements into another crystal's structure, and relaxing or resizing it with learned potentials"}, "ground_state": {"method": "r²SCAN", "program": "dft", "energy_above_hull_meV_per_atom": 13, "magnetic_order": "none"}, "notes_on_the_results": {"notes": ["The remaining notes are on the crystal's structure and ground state.", "The crystal lies 13 meV per atom above another structure of this formula, a measured one (COD 1530584) in space group C2/c."]}, "run_times": {"this_property": ["r²SCAN relaxation in a fixed cell for the elastic constants, 7 runs (28 atoms, 54 k-points): from 19 s (3 steps) to 67 s (6 steps) on 16 vCPUs (Intel Xeon), summing to 5.7 min."]}}